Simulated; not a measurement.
{"formula": "KBe2B3O7", "space_group": "C2/c", "property": "shifts of the vibrations at Γ with pressure", "method": {"name": "harmonic modes at Γ, from force constants by perturbation theory in r²SCAN, in cells with 2% less and more volume, with the shape and atoms relaxed", "program": "The DFT code, with our own scripts for the modes and their slopes", "known_error": "In our tests on 14 insulators without moments, half of 62 measured slopes, all under 10 cm⁻¹ per GPa, were met within 0.4, and nine in ten within 1.1."}, "notes": ["A Grüneisen parameter is −d ln ν/d ln V, and a slope is that times the frequency over the bulk modulus, both at zero pressure and 0 K.", "In our tests, two codes' Grüneisen parameters differed by up to 0.15 for lines above 170 cm⁻¹, and mostly by up to 0.4 for those from 90 to 150, and none under 90 was compared. For a line near 90 cm⁻¹ that pressure softens fast, they were −5.9 and −4.4.", "Polar modes are taken at their transverse frequencies.", "The cell's angles change too, so the axes' changes needn't add up to the volume's.", "The remaining notes are on the crystal's structure and ground state.", "The gap in r²SCAN is typically 20 to 30% too narrow, by our tests."], "structure": {"cell": {"a": 10.395, "b": 8.984, "c": 6.531, "beta": 114.71}, "sites": [["K", "4e", 0, 0.1777, 0.25], ["Be", "8f", 0.1545, 0.2097, 0.843], ["B", "4e", 0, 0.5502, 0.25], ["B", "8f", 0.2485, 0.0193, 0.1836], ["O", "4e", 0, 0.7024, 0.25], ["O", "8f", 0.1142, 0.4661, 0.2643], ["O", "8f", 0.1502, 0.0705, 0.6969], ["O", "8f", 0.2211, 0.1658, 0.1174]], "relaxed_in": "r²SCAN", "starting_structure": "a measured one from the Crystallography Open Database"}, "values": {"highest_mode_slope_cm-1_per_GPa": 6.0, "highest_mode_gruneisen_parameter": 0.19, "least_gruneisen_parameter_of_modes_from_50_cm-1": -0.31, "modes": [{"frequency_cm-1": 82, "symmetry": "Bu", "allowed_in": "infrared", "gruneisen_parameter": 0.3, "slope_cm-1_per_GPa": 0.5, "kinetic_energy_and_motion": "O 67%, K 22%; bends B₃O₇ groups"}, {"frequency_cm-1": 91, "symmetry": "Bg", "allowed_in": "Raman", "gruneisen_parameter": 1.2, "slope_cm-1_per_GPa": 2.3, "kinetic_energy_and_motion": "O 60%, K 19%, B 16%; shifts B₃O₇ groups"}, {"frequency_cm-1": 103, "symmetry": "Ag", "allowed_in": "Raman", "gruneisen_parameter": 2.0, "slope_cm-1_per_GPa": 4.4, "kinetic_energy_and_motion": "O 65%, K 16%, B 15%"}, {"frequency_cm-1": 106, "symmetry": "Bg", "allowed_in": "Raman", "gruneisen_parameter": 2.6, "slope_cm-1_per_GPa": 5.9, "kinetic_energy_and_motion": "K 75%, O 20%"}, {"frequency_cm-1": 120, "symmetry": "Bg", "allowed_in": "Raman", "gruneisen_parameter": 2.9, "slope_cm-1_per_GPa": 7.4, "kinetic_energy_and_motion": "O 62%, K 24%"}, {"frequency_cm-1": 124, "symmetry": "Bu", "allowed_in": "infrared", "gruneisen_parameter": 3.8, "slope_cm-1_per_GPa": 10.2, "kinetic_energy_and_motion": "K 54%, O 39%"}, {"frequency_cm-1": 142, "symmetry": "Au", "allowed_in": "infrared", "gruneisen_parameter": 0.9, "slope_cm-1_per_GPa": 2.9, "kinetic_energy_and_motion": "O 46%, K 44%"}, {"frequency_cm-1": 142, "symmetry": "Ag", "allowed_in": "Raman", "gruneisen_parameter": 0.8, "slope_cm-1_per_GPa": 2.5, "kinetic_energy_and_motion": "K 77%, O 19%"}, {"frequency_cm-1": 157, "symmetry": "Ag", "allowed_in": "Raman", "gruneisen_parameter": 0.5, "slope_cm-1_per_GPa": 1.6, "kinetic_energy_and_motion": "O 93%; bends B₃O₇ groups"}, {"frequency_cm-1": 158, "symmetry": "Bg", "allowed_in": "Raman", "gruneisen_parameter": 1.7, "slope_cm-1_per_GPa": 5.7, "kinetic_energy_and_motion": "K 74%, O 20%"}, {"frequency_cm-1": 160, "symmetry": "Au", "allowed_in": "infrared", "gruneisen_parameter": 1.9, "slope_cm-1_per_GPa": 6.5, "kinetic_energy_and_motion": "O 55%, K 36%"}, {"frequency_cm-1": 162, "symmetry": "Bu", "allowed_in": "infrared", "gruneisen_parameter": 2.1, "slope_cm-1_per_GPa": 7.5, "kinetic_energy_and_motion": "K 72%, O 21%"}, {"frequency_cm-1": 189, "symmetry": "Au", "allowed_in": "infrared", "gruneisen_parameter": 1.17, "slope_cm-1_per_GPa": 4.7, "kinetic_energy_and_motion": "O 91%; bends B₃O₇ groups"}, {"frequency_cm-1": 201, "symmetry": "Bu", "allowed_in": "infrared", "gruneisen_parameter": 1.01, "slope_cm-1_per_GPa": 4.3, "kinetic_energy_and_motion": "O 78%; turns B₃O₇ groups"}, {"frequency_cm-1": 211, "symmetry": "Bg", "allowed_in": "Raman", "gruneisen_parameter": 1.92, "slope_cm-1_per_GPa": 8.7, "kinetic_energy_and_motion": "O 89%"}, {"frequency_cm-1": 241, "symmetry": "Ag", "allowed_in": "Raman", "gruneisen_parameter": 0.53, "slope_cm-1_per_GPa": 2.7, "kinetic_energy_and_motion": "O 76%, B 17%"}, {"frequency_cm-1": 254, "symmetry": "Bg", "allowed_in": "Raman", "gruneisen_parameter": 0.5, "slope_cm-1_per_GPa": 2.7, "kinetic_energy_and_motion": "O 83%"}, {"frequency_cm-1": 261, "symmetry": "Au", "allowed_in": "infrared", "gruneisen_parameter": 0.48, "slope_cm-1_per_GPa": 2.7, "kinetic_energy_and_motion": "O 82%; bends B₃O₇ groups"}, {"frequency_cm-1": 293, "symmetry": "Bu", "allowed_in": "infrared", "gruneisen_parameter": 0.57, "slope_cm-1_per_GPa": 3.6, "kinetic_energy_and_motion": "O 93%; bends B₃O₇ groups"}, {"frequency_cm-1": 306, "symmetry": "Bg", "allowed_in": "Raman", "gruneisen_parameter": 0.28, "slope_cm-1_per_GPa": 1.8, "kinetic_energy_and_motion": "O 77%, B 15%"}, {"frequency_cm-1": 344, "symmetry": "Au", "allowed_in": "infrared", "gruneisen_parameter": 0.58, "slope_cm-1_per_GPa": 4.3, "kinetic_energy_and_motion": "O 81%; bends B₃O₇ groups"}, {"frequency_cm-1": 357, "symmetry": "Ag", "allowed_in": "Raman", "gruneisen_parameter": 0.52, "slope_cm-1_per_GPa": 4.0, "kinetic_energy_and_motion": "O 81%, B 15%; bends B₃O₇ groups"}, {"frequency_cm-1": 369, "symmetry": "Bu", "allowed_in": "infrared", "gruneisen_parameter": 0.42, "slope_cm-1_per_GPa": 3.3, "kinetic_energy_and_motion": "O 79%, B 15%"}, {"frequency_cm-1": 386, "symmetry": "Ag", "allowed_in": "Raman", "gruneisen_parameter": 0.44, "slope_cm-1_per_GPa": 3.7, "kinetic_energy_and_motion": "O 84%; bends B₃O₇ groups"}, {"frequency_cm-1": 392, "symmetry": "Au", "allowed_in": "infrared", "gruneisen_parameter": 0.28, "slope_cm-1_per_GPa": 2.3, "kinetic_energy_and_motion": "O 79%, B 18%; bends B₃O₇ groups"}, {"frequency_cm-1": 406, "symmetry": "Bg", "allowed_in": "Raman", "gruneisen_parameter": 0.74, "slope_cm-1_per_GPa": 6.5, "kinetic_energy_and_motion": "O 77%"}, {"frequency_cm-1": 414, "symmetry": "Bg", "allowed_in": "Raman", "gruneisen_parameter": 0.35, "slope_cm-1_per_GPa": 3.1, "kinetic_energy_and_motion": "O 92%; bends B₃O₇ groups"}, {"frequency_cm-1": 416, "symmetry": "Bu", "allowed_in": "infrared", "gruneisen_parameter": 0.14, "slope_cm-1_per_GPa": 1.2, "kinetic_energy_and_motion": "O 75%, Be 18%; bends B₃O₇ groups"}, {"frequency_cm-1": 428, "symmetry": "Ag", "allowed_in": "Raman", "gruneisen_parameter": 0.73, "slope_cm-1_per_GPa": 6.7, "kinetic_energy_and_motion": "O 94%; bends B₃O₇ groups"}, {"frequency_cm-1": 506, "symmetry": "Ag", "allowed_in": "Raman", "gruneisen_parameter": 0.32, "slope_cm-1_per_GPa": 3.5, "kinetic_energy_and_motion": "Be 53%, O 35%"}, {"frequency_cm-1": 507, "symmetry": "Bu", "allowed_in": "infrared", "gruneisen_parameter": 0.13, "slope_cm-1_per_GPa": 1.4, "kinetic_energy_and_motion": "O 68%, Be 22%; bends B₃O₇ groups"}, {"frequency_cm-1": 519, "symmetry": "Bg", "allowed_in": "Raman", "gruneisen_parameter": 0.4, "slope_cm-1_per_GPa": 4.5, "kinetic_energy_and_motion": "Be 63%, O 30%"}, {"frequency_cm-1": 534, "symmetry": "Bu", "allowed_in": "infrared", "gruneisen_parameter": 0.48, "slope_cm-1_per_GPa": 5.5, "kinetic_energy_and_motion": "O 67%, Be 21%; bends B₃O₇ groups"}, {"frequency_cm-1": 540, "symmetry": "Au", "allowed_in": "infrared", "gruneisen_parameter": 0.22, "slope_cm-1_per_GPa": 2.6, "kinetic_energy_and_motion": "O 74%, B 20%; bends B₃O₇ groups"}, {"frequency_cm-1": 571, "symmetry": "Bg", "allowed_in": "Raman", "gruneisen_parameter": 0.38, "slope_cm-1_per_GPa": 4.7, "kinetic_energy_and_motion": "O 52%, Be 40%; bends B₃O₇ groups"}, {"frequency_cm-1": 572, "symmetry": "Ag", "allowed_in": "Raman", "gruneisen_parameter": 0.23, "slope_cm-1_per_GPa": 2.8, "kinetic_energy_and_motion": "Be 43%, O 43%"}, {"frequency_cm-1": 591, "symmetry": "Au", "allowed_in": "infrared", "gruneisen_parameter": 0.31, "slope_cm-1_per_GPa": 4.0, "kinetic_energy_and_motion": "O 45%, Be 42%; bends B₃O₇ groups"}, {"frequency_cm-1": 604, "symmetry": "Bg", "allowed_in": "Raman", "gruneisen_parameter": 0.4, "slope_cm-1_per_GPa": 5.2, "kinetic_energy_and_motion": "O 68%, B 20%; bends B₃O₇ groups"}, {"frequency_cm-1": 633, "symmetry": "Bg", "allowed_in": "Raman", "gruneisen_parameter": 0.58, "slope_cm-1_per_GPa": 7.9, "kinetic_energy_and_motion": "O 58%, Be 33%"}, {"frequency_cm-1": 637, "symmetry": "Ag", "allowed_in": "Raman", "gruneisen_parameter": 0.48, "slope_cm-1_per_GPa": 6.5, "kinetic_energy_and_motion": "O 56%, Be 36%; bends B₃O₇ groups"}, {"frequency_cm-1": 638, "symmetry": "Bu", "allowed_in": "infrared", "gruneisen_parameter": 0.16, "slope_cm-1_per_GPa": 2.2, "kinetic_energy_and_motion": "B 46%, O 41%; bends B₃O₇ groups"}, {"frequency_cm-1": 657, "symmetry": "Bu", "allowed_in": "infrared", "gruneisen_parameter": 0.43, "slope_cm-1_per_GPa": 6.1, "kinetic_energy_and_motion": "Be 37%, O 34%, B 29%; bends B₃O₇ groups"}, {"frequency_cm-1": 685, "symmetry": "Au", "allowed_in": "infrared", "gruneisen_parameter": 0.32, "slope_cm-1_per_GPa": 4.6, "kinetic_energy_and_motion": "Be 63%, O 29%; stretches Be–O"}, {"frequency_cm-1": 692, "symmetry": "Bu", "allowed_in": "infrared", "gruneisen_parameter": 0.09, "slope_cm-1_per_GPa": 1.3, "kinetic_energy_and_motion": "B 42%, Be 30%, O 28%; bends B₃O₇ groups"}, {"frequency_cm-1": 694, "symmetry": "Ag", "allowed_in": "Raman", "gruneisen_parameter": -0.31, "slope_cm-1_per_GPa": -4.6, "kinetic_energy_and_motion": "B 76%, O 21%; bends B₃O₇ groups"}, {"frequency_cm-1": 700, "symmetry": "Bg", "allowed_in": "Raman", "gruneisen_parameter": 0.06, "slope_cm-1_per_GPa": 1.0, "kinetic_energy_and_motion": "B 71%, O 18%; bends B₃O₇ groups"}, {"frequency_cm-1": 702, "symmetry": "Bu", "allowed_in": "infrared", "gruneisen_parameter": 0.1, "slope_cm-1_per_GPa": 1.6, "kinetic_energy_and_motion": "O 39%, B 38%, Be 23%; bends B₃O₇ groups"}, {"frequency_cm-1": 741, "symmetry": "Au", "allowed_in": "infrared", "gruneisen_parameter": 0.43, "slope_cm-1_per_GPa": 6.9, "kinetic_energy_and_motion": "B 36%, Be 34%, O 30%; bends B₃O₇ groups"}, {"frequency_cm-1": 763, "symmetry": "Bg", "allowed_in": "Raman", "gruneisen_parameter": -0.01, "slope_cm-1_per_GPa": -0.1, "kinetic_energy_and_motion": "B 70%, O 28%; bends B₃O₇ groups"}, {"frequency_cm-1": 764, "symmetry": "Bu", "allowed_in": "infrared", "gruneisen_parameter": 0.29, "slope_cm-1_per_GPa": 4.7, "kinetic_energy_and_motion": "O 57%, Be 33%"}, {"frequency_cm-1": 773, "symmetry": "Au", "allowed_in": "infrared", "gruneisen_parameter": 0.34, "slope_cm-1_per_GPa": 5.6, "kinetic_energy_and_motion": "O 38%, B 31%, Be 31%; bends B₃O₇ groups"}, {"frequency_cm-1": 779, "symmetry": "Bg", "allowed_in": "Raman", "gruneisen_parameter": 0.56, "slope_cm-1_per_GPa": 9.3, "kinetic_energy_and_motion": "O 66%, Be 27%; bends B₃O₇ groups"}, {"frequency_cm-1": 793, "symmetry": "Bu", "allowed_in": "infrared", "gruneisen_parameter": 0.37, "slope_cm-1_per_GPa": 6.3, "kinetic_energy_and_motion": "O 60%, Be 34%; stretches Be–O"}, {"frequency_cm-1": 793, "symmetry": "Ag", "allowed_in": "Raman", "gruneisen_parameter": 0.68, "slope_cm-1_per_GPa": 11.6, "kinetic_energy_and_motion": "Be 68%, O 30%; stretches Be–O"}, {"frequency_cm-1": 829, "symmetry": "Bg", "allowed_in": "Raman", "gruneisen_parameter": 0.32, "slope_cm-1_per_GPa": 5.7, "kinetic_energy_and_motion": "O 49%, Be 43%"}, {"frequency_cm-1": 874, "symmetry": "Ag", "allowed_in": "Raman", "gruneisen_parameter": 0.16, "slope_cm-1_per_GPa": 3.0, "kinetic_energy_and_motion": "O 88%; stretches B–O symmetrically"}, {"frequency_cm-1": 878, "symmetry": "Au", "allowed_in": "infrared", "gruneisen_parameter": 0.38, "slope_cm-1_per_GPa": 7.2, "kinetic_energy_and_motion": "O 47%, Be 43%; stretches Be–O"}, {"frequency_cm-1": 895, "symmetry": "Ag", "allowed_in": "Raman", "gruneisen_parameter": 0.52, "slope_cm-1_per_GPa": 10.0, "kinetic_energy_and_motion": "Be 61%, O 34%; stretches Be–O"}, {"frequency_cm-1": 899, "symmetry": "Au", "allowed_in": "infrared", "gruneisen_parameter": 0.34, "slope_cm-1_per_GPa": 6.6, "kinetic_energy_and_motion": "O 69%, Be 29%; stretches B–O"}, {"frequency_cm-1": 1006, "symmetry": "Bu", "allowed_in": "infrared", "gruneisen_parameter": 0.36, "slope_cm-1_per_GPa": 7.9, "kinetic_energy_and_motion": "O 59%, Be 28%; stretches B–O"}, {"frequency_cm-1": 1019, "symmetry": "Bg", "allowed_in": "Raman", "gruneisen_parameter": 0.29, "slope_cm-1_per_GPa": 6.4, "kinetic_energy_and_motion": "O 57%, Be 31%; stretches Be–O"}, {"frequency_cm-1": 1052, "symmetry": "Au", "allowed_in": "infrared", "gruneisen_parameter": 0.17, "slope_cm-1_per_GPa": 3.9, "kinetic_energy_and_motion": "O 85%; stretches B–O"}, {"frequency_cm-1": 1071, "symmetry": "Ag", "allowed_in": "Raman", "gruneisen_parameter": 0.17, "slope_cm-1_per_GPa": 3.9, "kinetic_energy_and_motion": "O 86%; stretches B–O"}, {"frequency_cm-1": 1187, "symmetry": "Bu", "allowed_in": "infrared", "gruneisen_parameter": 0.16, "slope_cm-1_per_GPa": 4.1, "kinetic_energy_and_motion": "B 69%, O 29%; stretches B–O"}, {"frequency_cm-1": 1210, "symmetry": "Bg", "allowed_in": "Raman", "gruneisen_parameter": 0.15, "slope_cm-1_per_GPa": 3.9, "kinetic_energy_and_motion": "B 63%, O 35%; stretches B–O"}, {"frequency_cm-1": 1257, "symmetry": "Au", "allowed_in": "infrared", "gruneisen_parameter": 0.09, "slope_cm-1_per_GPa": 2.3, "kinetic_energy_and_motion": "B 59%, O 40%; stretches B–O"}, {"frequency_cm-1": 1293, "symmetry": "Ag", "allowed_in": "Raman", "gruneisen_parameter": 0.12, "slope_cm-1_per_GPa": 3.2, "kinetic_energy_and_motion": "B 56%, O 42%; stretches B–O"}, {"frequency_cm-1": 1332, "symmetry": "Bg", "allowed_in": "Raman", "gruneisen_parameter": 0.1, "slope_cm-1_per_GPa": 3.0, "kinetic_energy_and_motion": "B 71%, O 28%; stretches B–O"}, {"frequency_cm-1": 1351, "symmetry": "Bu", "allowed_in": "infrared", "gruneisen_parameter": 0.18, "slope_cm-1_per_GPa": 5.3, "kinetic_energy_and_motion": "B 69%, O 29%; stretches B–O antisymmetrically"}, {"frequency_cm-1": 1367, "symmetry": "Au", "allowed_in": "infrared", "gruneisen_parameter": 0.13, "slope_cm-1_per_GPa": 3.9, "kinetic_energy_and_motion": "B 73%, O 24%; stretches B–O"}, {"frequency_cm-1": 1376, "symmetry": "Ag", "allowed_in": "Raman", "gruneisen_parameter": 0.12, "slope_cm-1_per_GPa": 3.5, "kinetic_energy_and_motion": "B 73%, O 26%; stretches B–O"}, {"frequency_cm-1": 1435, "symmetry": "Bu", "allowed_in": "infrared", "gruneisen_parameter": 0.18, "slope_cm-1_per_GPa": 5.7, "kinetic_energy_and_motion": "B 72%, O 27%; stretches B–O"}, {"frequency_cm-1": 1441, "symmetry": "Ag", "allowed_in": "Raman", "gruneisen_parameter": 0.21, "slope_cm-1_per_GPa": 6.5, "kinetic_energy_and_motion": "B 70%, O 29%; stretches B–O"}, {"frequency_cm-1": 1447, "symmetry": "Au", "allowed_in": "infrared", "gruneisen_parameter": 0.16, "slope_cm-1_per_GPa": 5.0, "kinetic_energy_and_motion": "B 69%, O 30%; stretches B–O"}, {"frequency_cm-1": 1493, "symmetry": "Bg", "allowed_in": "Raman", "gruneisen_parameter": 0.19, "slope_cm-1_per_GPa": 6.0, "kinetic_energy_and_motion": "B 70%, O 29%; stretches B–O antisymmetrically"}], "bulk_modulus_GPa": 47, "percent_change_of_axes_for_1_percent_of_volume": {"a": 0.18, "b": 0.0, "c": 0.85}}, "ground_state": {"method": "r²SCAN", "program": "dft", "energy_above_hull_meV_per_atom": 8, "magnetic_order": "none"}, "notes_on_the_results": {"notes": ["A separate calculation of its harmonic spectrum, by frozen waves, found no imaginary mode at its own wavevectors."]}, "run_times": {"this_property": ["r²SCAN relaxation in a fixed cell, 7 runs (26 atoms, 147 k-points): from 16 s (4 steps) to 32 s (5 steps) on 16 vCPUs (AMD EPYC), summing to 2.7 min.", "r²SCAN DFPT Γ-point phonons with their ground state, 3 runs (26 atoms, 36 k-points): 35 to 59 s each on 16 vCPUs (Intel Xeon), summing to 2.2 min.", "Together these used 79 vCPU-minutes."]}}